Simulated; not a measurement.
{"property": "adsorption energy", "adsorbate": "HfCl4", "adsorbate_name": "hafnium tetrachloride", "adsorbate_formula": "Cl4Hf", "surface": "a free monolayer of WSe₂", "series": ["Adsorption of compounds of Hf on a free monolayer of WSe₂, changing the ligands", "Adsorption of the compounds MCl4 on a free monolayer of WSe₂, changing the central atom M", "Adsorption of HfCl4 on layered materials, changing the material"], "definition": "The energy of the slab with one adsorbate, less those of the relaxed clean slab and the free adsorbate, so that a negative one means binding. It has no zero-point, thermal or spin–orbit term.", "method": "Plane-wave PAW DFT, with a dipole correction and Gaussian smearing of 0.01 eV, extrapolated to none. r²SCAN+rVV10 relaxed the slabs at a cutoff of 570 eV with a shifted 2×2 mesh. rev-vdW-DF2, RPBE-D3, HSE06-D3 and ωB97M-V are self-consistent single points on those structures, at 510 eV (570 for ωB97M-V). D3 is the dftd3 library's, with zero damping for RPBE and Becke–Johnson damping for HSE06. The free adsorbate is in a box, at Γ. The DFT code's cutoffs are the middle of a smooth edge, and its single points have its search for lower electronic states. The slab's runs have no spin, and that with the adsorbate was tested for a magnetic state.", "slab": "The sheet has the bulk crystal's lattice, and one atom is held so that it can't drift. Its cell has 32 Se and 16 W, and one adsorbate on one side, which is 0.66 per nm².", "search": "The learned potential PET-MAD with D3 and another learned potential proposed poses from 208 starts and 48 further moves. DFT took a few steps in 10 trials, and went on to relax 4. The search was for the whole molecule, and didn't look for its reactions, whose products may lie much lower. Starts were put in contact, so a barrier may lie between the gas and a structure here.", "known_errors": "Against 9 measured energies of hydrocarbons, N₂ and CO on graphite or graphene, r²SCAN+rVV10 passed our check. It missed them by 0.01 eV on average (3% of their mean), and changes between like cases by 0.02 eV (7%). The other methods' errors in the energies were 6% in rev-vdW-DF2 and 6% in RPBE-D3. None of those adsorbates had Cl or Hf, so this case counts as unchecked. In 76 adsorptions of molecules on silicon and, less often, its oxide and nitride, mostly weak ones, the mean differences from our values corrected to CCSD(T) were 8% (0.05 eV) for r²SCAN+rVV10, 10% for rev-vdW-DF2, 12% for ωB97M-V, 15% for RPBE-D3 and 17% for HSE06-D3. In 70 random cases, two searches that were at least as thorough as this one differed by over 0.05 eV in five (by up to 1.2 eV, or about 50%), and in a sixth only one of them found a minimum with the molecule whole. So a lower structure is missed in a few per cent or more. In 25 cases, 1.3 to 2 times the area moved the energy by 0.02 eV on average (1%), and 0.19 at most. In 27 cases on nine crystalline faces, a slab half as thick again moved it by 0.01 eV on average (1%) and 0.08 at most, but on rutile TiO₂(110) the thickness moved it by up to 0.3 eV (12%).", "adsorption_energy_eV": {"r²SCAN+rVV10": -0.45, "rev-vdW-DF2": -0.41, "RPBE-D3": -0.54, "HSE06-D3": -0.83, "ωB97M-V": -0.56}, "agreement": "The 5 functionals agree on the sign. They span 0.42 eV, or 93% of r²SCAN+rVV10's value.", "in_r²SCAN+rVV10": {"geometry": {"about": "A bond here is a distance within 0.4 Å of the sum of two covalent radii, or 0.3 Å with H.", "binding": "No atom of it is within bonding distance of the surface, and it has no ordinary hydrogen bond.", "pair_that_comes_nearest_to_a_bond_ang": {"adsorbate Hf to surface Se": 3.93}, "height_of_its_lowest_Cl_over_the_outermost_Se_ang": 3.26, "its_most_changed_bonds_free_and_adsorbed_ang": {"Hf–Cl": [[2.3, 2.305], [2.3, 2.305], [2.3, 2.305], [2.3, 2.297]]}, "largest_move_in_the_slab_but_for_H_ang": {"Se": 0.01}, "shortest_distance_to_its_periodic_images_ang": 9.38}, "parts_of_the_energy_eV": {"straining_the_slab": 0.0, "straining_the_adsorbate": 0.01, "joining_the_two_in_those_shapes": -0.46}, "rVV10's_term_within_the_whole_eV": -0.35, "bader_charges_e": {"net_on_the_adsorbate's_atoms": -0.02}, "dipole_of_the_free_adsorbate_debye": 0.01, "shift_of_the_vacuum_level_on_adsorption_eV": 0.06, "vibrations": {"about": "Harmonic and unscaled. The slab is fixed. Modes against the surface are rough, and those under 100 cm⁻¹ aren't listed.", "free_per_cm": [398, 396, 396, 383, 103, 103, 103, 103, 103], "adsorbed_per_cm": [396, 390, 390, 380, 114, 114, 104, 101, 101], "change_of_zero_point_energy_on_adsorption_eV": 0.01}, "structure": {"about": "In Å, from the slab's nearest atom, with z along the outward normal.", "cell_ang": [[13.2, 0.0, 0.0], [-6.6, 11.431, 0.0], [0.0, 0.0, 24.0]], "adsorbate": ["Hf -3.31 0.00 3.94", "Cl -5.21 1.11 3.26", "Cl -1.40 1.09 3.26", "Cl -3.31 0.00 6.23", "Cl -3.31 -2.20 3.26"], "nearest_atoms_of_the_slab": ["Se 0.00 0.00 0.00", "Se -4.96 -2.86 0.00", "Se -4.96 2.87 0.00", "Se -6.61 0.00 0.00", "Se -1.65 -2.86 0.00", "Se -1.66 2.87 0.00", "Se -3.31 0.00 0.01", "Se -3.31 -5.71 0.00", "Se 1.64 2.86 0.00", "Se -8.25 2.86 0.00"]}}, "orbital_levels_from_the_vacuum_eV": {"about": "A thin slab's edges differ from a thick crystal's, and may be those of either face. An empty level within 1.2 eV of the vacuum is left out.", "r²SCAN+rVV10": {"clean_slab_over_the_whole_zone": {"highest_filled": -5.35, "lowest_empty": -3.65}, "free_adsorbate": {"highest_filled": -8.66, "lowest_empty": -2.77}, "clean_slab_on_the_mesh": {"highest_filled": -5.4, "lowest_empty": -3.58}, "with_the_adsorbate_on_the_mesh": {"highest_filled": -5.46, "lowest_empty": -3.63, "shares_of_those_on_the_adsorbate": [0.0, 0.0]}}, "HSE06": {"clean_slab_over_the_whole_zone": {"highest_filled": -5.48, "lowest_empty": -3.44}, "free_adsorbate": {"highest_filled": -9.29, "lowest_empty": -2.47}, "clean_slab_on_the_mesh": {"highest_filled": -5.54, "lowest_empty": -3.36}, "with_the_adsorbate_on_the_mesh": {"highest_filled": -5.61, "lowest_empty": -3.43, "shares_of_those_on_the_adsorbate": [0.0, 0.0]}}}, "runs_below": "They are those on the slab with its adsorbate, and any that ran out of memory. The references' had like inputs, and are left out with their warnings. The first steps were stopped after six on purpose, which the DFT code can call a failure.", "run_times": ["relaxations with a learned potential, and not DFT (53 atoms): 5 s on one shared H100.", "search for poses with the learned potential PET-MAD-S 1.6.0 and D3 (53 atoms): 426 s on 16 vCPUs (AMD EPYC).", "r²SCAN+rVV10 first steps from several poses in the DFT code, 3 runs (53 atoms): 409 to 774 s each on 8 vCPUs (AMD EPYC).", "r²SCAN+rVV10 relaxation, 2 runs (53 atoms): 67 to 300 s each on 8 vCPUs (AMD EPYC).", "r²SCAN+rVV10 forces at displaced structures, for vibrations, in the DFT code (53 atoms): 1,943 s on 8 vCPUs (AMD EPYC).", "r²SCAN+rVV10 single point, 2 runs (53 atoms): 506 to 550 s each on 16 vCPUs (AMD EPYC).", "rev-vdW-DF2 and RPBE single points (53 atoms): 83 s on 8 vCPUs (AMD EPYC).", "HSE06 single point (53 atoms): 21 s on one H200.", "ωB97M-V single point (53 atoms): 61 s on one H200."]}